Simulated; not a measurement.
{"formula": "Mn2Sn", "space_group": "P6_3/mmc", "property": "a calculation that gave no result", "of": {"calculation": "magnetocrystalline anisotropy", "settings": {"functional": "r2SCAN", "self-consistent": false}}, "method": {"name": "magnetocrystalline anisotropy, for the crystal as relaxed in r²SCAN", "program": "dft"}, "notes": ["The remaining notes are on the crystal's structure and ground state.", "r²SCAN can give a metal moments that are too large, or that the real one lacks, and can choose the wrong order.", "r²SCAN's large moments on Mn made several metals' volumes over 5% too large in our tests."], "caution": "The crystal's structure or ground state is in some doubt; see the notes after the results.", "structure": {"cell": {"a": 4.675, "c": 5.625}, "sites": [["Mn", "2a", 0, 0, 0], ["Mn", "2c", "1/3", "2/3", 0.25], ["Sn", "2d", "1/3", "2/3", 0.75]], "relaxed_in": "r²SCAN", "starting_structure": "a calculated one from the Alexandria database"}, "ground_state": {"method": "r²SCAN", "program": "dft", "energy_above_hull_meV_per_atom": 45, "magnetic_order": "antiferromagnetic"}, "notes_on_the_results": {"notes": ["The anisotropy is not settled, since the spins' response to spin–orbit coupling comes out unstable. An unstable response may be the method's fault, or the calculated collinear order may be no minimum.", "The remaining notes are on the crystal's structure and ground state.", "In its magnetic order, a distortion shifts atoms by up to 0.02 Å, which is averaged out in the structure that is given."]}, "run_times": {"this_calculation": ["r²SCAN single point with force-theorem magnetic anisotropy, stopped by an error, 3 runs (12 atoms, 192 k-points, spin-polarised): 57 s to 2.3 min each on 16 vCPUs (Intel Xeon), summing to 4.3 min."]}}